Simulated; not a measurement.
{"material": "amorphous SiO₂/largely crystalline HfO₂ with an oxide layer of 50% Ge and 50% Ho", "family": "dipole layers between amorphous silica and largely crystalline hafnia", "design": {"dopant": "Ho", "codopant": "Ge", "share": 50}, "added_cations_1e14_per_cm2": {"Ge": 3.63, "Ho": 3.63}, "method": "Learned potentials made this structure. NEP89 quenched the two films, and PET-MAD relaxed them, and then, with every mass set to 25 u, melted the middle of the stack at 5000 K, held it at 3200 K for 4.5 ps, cooled it to 1400 K in 9 ps and then to 100 K, and relaxed it. r²SCAN in our DFT code at 500 eV (PAW, Γ point, dipole correction) then relaxed it for up to 12 steps, towards 0.12 eV/Å. Atoms tagged 0 stayed where the potentials put them, and those tagged 2 moved as one body. The undoped stacks' and crystalline oxides' values were calculated beforehand in our DFT code, with the same PAW files. A threshold shift is the vacuum step of a blank, which is the same stack with a layer of HfO₂, less this stack's. The learned potential is poor for open 4f shells, so it melted Y in place of Ho, and only the DFT relaxation tells the two apart. There Ho is trivalent, with its 4f electrons held in the core, so their levels are left out of the gap.", "check_against_measurements": "This method missed its check: for six elements, differences between mean shifts were 0.32 V off, where 0.25 was allowed and predicting no change gives 0.44. That supports a large change's direction, and not its size. The other quantities are unchecked. No measured shift was compared for Ge. No measured shift was compared for Ho.", "limits": "There is no silicon channel, gate metal or fixed charge, and the layer was put at the interface by hand. The potentials have no explicit long-range electrostatics. PET-MAD's energies favour large dipoles more than r²SCAN's do, so it probably exaggerates differences between layers. The slab's free faces can set its gap. The melt's height is fixed by an assumed volume for each oxide, which the added thickness mostly repeats.", "note": "This is one small glass. Its step scatters from glass to glass by 0.6 to 1.2 V, depending on the layer, so only the mean of many is a prediction. A state's shares are as our DFT code divides it among the atoms, and another division would give other shares.", "caution": "Some of these results are doubtful; see the notes after them.", "zero_of_the_shifts": "The blank only adds HfO₂ to HfO₂, which should shift nothing, yet its vacuum step lies 0.26 ± 0.05 V from that of the stack with no layer, for an unknown cause. So the zero of these shifts is unsure by about that much, and those from the blank were mostly more negative than the measured ones. This layer's mean shift is negative from the blank and positive from the stack with no layer, so the calculation doesn't show which way it moves a threshold.", "threshold_shift_of_all_cells_V": {"mean": -0.225, "standard_error": 0.069, "cells": 126, "mean_from_the_stack_with_no_layer": 0.033}, "r2SCAN": {"vacuum_step_hafnia_less_silica_eV": -0.84, "slab_gap_eV": 4.524, "highest_filled_state_shares": {"O": 0.95, "Si": 0.0, "Hf": 0.04, "Ho": 0.0, "Ge": 0.0}, "lowest_empty_state_shares": {"O": 0.39, "Si": 0.0, "Hf": 0.61, "Ho": 0.0, "Ge": 0.0}, "threshold_shift_V": -0.548, "largest_force_left_eV_per_angstrom": 0.282, "dopants": {"Ge": {"effective_coordination_number": 4.1, "oxygen_bond_angstrom": 1.771, "share_of_its_oxygens_on_Si": 0.19, "share_of_its_oxygens_on_Hf": 0.56}, "Ho": {"effective_coordination_number": 5.48, "oxygen_bond_angstrom": 2.251, "share_of_its_oxygens_on_Si": 0.23, "share_of_its_oxygens_on_Hf": 0.73}}, "Si_O_Si_bridges": 43, "oxygens_on_one_Si": 10, "O_O_bonds": 0}, "structure_from_the_learned_potentials": {"cell_angstrom": [10.5, 10.5, 29.0], "elements": "O O O Si O O Si Si O O O O O O Si O O Si Si O O O Si O O Si Si Si Si O O O Si Si O O O O O O O O O Si O Si O O O O O O Si Si Si O Si O Si O Si O O Si O Si Si O O O O O O O Hf O O O Hf O O O Hf O O O O Hf Hf Hf O Hf Hf Hf O Hf Hf O Hf O Hf Hf O O O Hf Hf O O O O O Hf O O O Hf O O O Hf Hf O Hf O Hf Hf O O O O O O O O O Hf O O O O O O O O O Ho O Ho O O O Ge Ge O O Ge O Ge O Ho O O O O Ho", "tags": "0010101110110011100001100000111101010111100011001100110001111111000011002121222112111212221121211121112122122111121222122221211111122211222212121111111111111111111111", "positions_angstrom": [[1.993, 1.491, 8.797], [4.124, 2.274, 7.4], [3.221, 6.465, 15.202], [9.264, 4.665, 5.876], [8.514, 8.898, 10.074], [5.684, 2.677, 5.369], [4.599, 10.003, 9.442], [3.816, 4.017, 11.089], [8.608, 0.746, 10.502], [8.797, 4.752, 7.431], [8.909, 5.265, 14.151], [0.966, 5.834, 9.757], [2.145, 7.383, 7.861], [10.11, 0.345, 8.553], [6.482, 5.356, 10.599], [0.786, 2.816, 14.228], [3.554, 3.554, 9.576], [0.971, 0.713, 7.79], [4.201, 2.12, 5.795], [4.209, 0.537, 5.433], [8.827, 8.846, 5.886], [4.273, 2.75, 11.98], [8.713, 10.291, 9.159], [0.707, 1.694, 6.507], [6.186, 9.282, 5.865], [2.077, 8.446, 6.628], [9.853, 7.606, 6.196], [4.667, 9.713, 6.253], [5.255, 1.547, 11.532], [4.811, 8.812, 14.219], [6.854, 6.893, 10.358], [6.697, 4.678, 9.129], [0.854, 7.152, 8.825], [10.042, 6.324, 13.651], [7.365, 2.613, 7.5], [4.942, 5.173, 11.037], [4.688, 10.034, 7.842], [5.26, 0.378, 12.644], [9.479, 7.746, 13.237], [0.803, 8.418, 9.868], [9.541, 6.605, 18.1], [10.065, 7.369, 7.822], [2.804, 2.816, 5.222], [7.881, 3.848, 8.417], [3.334, 9.21, 10.025], [8.296, 2.297, 11.025], [1.689, 9.894, 7.232], [1.978, 3.761, 7.499], [0.274, 5.71, 12.33], [7.446, 4.827, 11.781], [3.549, 8.567, 5.952], [7.71, 10.076, 7.889], [5.967, 9.587, 13.376], [1.504, 5.852, 11.33], [2.926, 2.761, 8.368], [8.186, 3.61, 5.203], [1.425, 3.113, 6.113], [5.944, 9.243, 9.843], [2.077, 8.71, 10.907], [4.692, 0.968, 10.115], [7.016, 8.429, 10.662], [9.133, 2.571, 12.384], [1.474, 9.708, 11.964], [1.82, 6.906, 15.83], [9.304, 6.249, 5.459], [7.235, 2.443, 5.878], [7.643, 9.903, 6.278], [7.726, 0.898, 5.587], [8.679, 3.202, 9.713], [2.451, 4.602, 11.668], [0.268, 4.088, 5.543], [0.856, 7.983, 5.644], [8.284, 4.91, 23.744], [6.261, 9.73, 18.933], [1.74, 3.157, 23.368], [8.921, 1.861, 15.535], [8.282, 1.411, 23.74], [0.269, 10.158, 21.983], [9.655, 8.408, 22.27], [4.091, 1.411, 20.172], [3.658, 10.424, 18.126], [0.267, 3.16, 21.981], [5.094, 6.947, 15.426], [9.825, 0.248, 13.74], [4.145, 3.157, 18.11], [2.992, 10.165, 21.785], [1.62, 8.17, 19.449], [1.741, 10.158, 23.371], [1.741, 6.657, 23.364], [6.992, 6.658, 23.372], [1.611, 1.649, 19.428], [2.908, 3.113, 19.665], [4.407, 8.41, 22.267], [2.373, 10.216, 19.622], [3.035, 8.41, 23.737], [8.13, 10.333, 19.693], [8.27, 6.552, 19.689], [8.283, 0.834, 17.957], [6.988, 3.157, 23.369], [3.539, 2.238, 15.28], [8.045, 3.054, 19.602], [0.178, 4.876, 18.211], [0.592, 1.409, 23.797], [4.2, 4.889, 20.164], [3.035, 4.907, 23.735], [9.655, 1.408, 22.269], [7.958, 0.166, 16.042], [5.844, 8.412, 23.797], [5.517, 3.157, 21.979], [4.177, 8.38, 20.045], [9.019, 8.463, 20.027], [6.254, 6.336, 13.955], [5.459, 1.239, 18.589], [2.994, 6.66, 21.781], [5.814, 0.893, 16.536], [5.519, 6.66, 21.982], [4.402, 1.407, 22.269], [0.594, 4.911, 23.794], [7.084, 10.065, 14.408], [8.243, 10.158, 21.786], [6.99, 10.158, 23.369], [9.653, 4.909, 22.27], [8.285, 8.408, 23.742], [5.495, 4.947, 18.52], [0.594, 8.406, 23.795], [2.789, 6.598, 19.648], [0.209, 8.362, 17.688], [6.813, 1.432, 20.086], [9.55, 4.946, 20.121], [1.687, 4.822, 19.544], [6.536, 3.075, 18.101], [8.242, 6.658, 21.786], [0.269, 6.658, 21.975], [5.843, 4.908, 23.794], [9.403, 1.43, 20.169], [1.236, 3.447, 16.997], [4.406, 4.908, 22.265], [5.841, 1.408, 23.795], [2.988, 3.154, 21.782], [3.034, 1.41, 23.745], [1.433, 6.349, 17.339], [8.239, 3.162, 21.785], [5.614, 5.254, 16.493], [5.521, 10.159, 21.976], [6.868, 8.819, 12.215], [7.035, 4.844, 19.833], [10.49, 1.511, 17.784], [9.356, 3.402, 18.103], [3.608, 10.258, 15.962], [9.227, 9.23, 16.681], [1.737, 8.511, 16.217], [4.121, 6.623, 18.214], [7.284, 4.973, 13.551], [1.838, 2.463, 15.612], [6.527, 6.999, 18.746], [2.384, 7.215, 11.506], [5.256, 8.243, 18.555], [0.609, 6.416, 14.887], [9.777, 1.94, 13.953], [6.701, 2.216, 11.268], [5.505, 3.063, 15.874], [6.657, 3.51, 14.187], [5.101, 8.515, 16.788], [0.535, 10.08, 18.623], [1.53, 0.842, 16.226], [9.845, 9.463, 12.14]]}, "structure_after_r2SCAN": {"cell_angstrom": [10.5, 10.5, 29.0], "elements": "O O O Si O O Si Si O O O O O O Si O O Si Si O O O Si O O Si Si Si Si O O O Si Si O O O O O O O O O Si O Si O O O O O O Si Si Si O Si O Si O Si O O Si O Si Si O O O O O O O Hf O O O Hf O O O Hf O O O O Hf Hf Hf O Hf Hf Hf O Hf Hf O Hf O Hf Hf O O O Hf Hf O O O O O Hf O O O Hf O O O Hf Hf O Hf O Hf Hf O O O O O O O O O Hf O O O O O O O O O Ho O Ho O O O Ge Ge O O Ge O Ge O Ho O O O O Ho", "tags": "0010101110110011100001100000111101010111100011001100110001111111000011002121222112111212221121211121112122122111121222122221211111122211222212121111111111111111111111", "positions_angstrom": [[1.993, 1.491, 8.797], [4.124, 2.274, 7.4], [3.303, 6.532, 14.91], [9.264, 4.665, 5.876], [8.542, 8.902, 10.044], [5.684, 2.677, 5.369], [4.599, 10.099, 9.439], [3.841, 4.079, 11.064], [8.589, 0.759, 10.479], [8.797, 4.752, 7.431], [8.911, 5.43, 14.094], [0.984, 5.855, 9.77], [2.145, 7.383, 7.861], [10.11, 0.345, 8.553], [6.472, 5.49, 10.476], [0.974, 2.886, 13.818], [3.527, 3.596, 9.567], [0.971, 0.713, 7.79], [4.201, 2.12, 5.795], [4.209, 0.537, 5.433], [8.827, 8.846, 5.886], [4.32, 2.816, 11.949], [8.715, 10.297, 9.14], [0.707, 1.694, 6.507], [6.186, 9.282, 5.865], [2.077, 8.446, 6.628], [9.853, 7.606, 6.196], [4.667, 9.713, 6.253], [5.309, 1.651, 11.434], [4.743, 8.925, 13.955], [6.65, 7.029, 10.038], [6.687, 4.679, 9.082], [0.854, 7.152, 8.825], [10.079, 6.444, 13.606], [7.365, 2.613, 7.5], [4.975, 5.224, 10.994], [4.688, 10.034, 7.842], [5.455, 0.472, 12.513], [9.552, 7.872, 13.164], [0.828, 8.45, 9.831], [9.723, 6.838, 17.695], [10.065, 7.369, 7.822], [2.804, 2.816, 5.222], [7.881, 3.848, 8.417], [3.366, 9.284, 10.067], [8.325, 2.34, 10.92], [1.689, 9.894, 7.232], [1.978, 3.761, 7.499], [0.294, 5.763, 12.319], [7.558, 5.168, 11.612], [3.549, 8.567, 5.952], [7.71, 10.076, 7.889], [6.012, 9.602, 13.228], [1.533, 5.912, 11.335], [2.926, 2.761, 8.368], [8.186, 3.61, 5.203], [1.425, 3.113, 6.113], [6.011, 9.5, 9.877], [2.065, 8.778, 10.896], [4.648, 1.093, 10.05], [7.002, 8.481, 10.551], [9.203, 2.699, 12.211], [1.415, 9.79, 11.924], [1.976, 7.088, 15.584], [9.304, 6.249, 5.459], [7.235, 2.443, 5.878], [7.643, 9.903, 6.278], [7.726, 0.898, 5.587], [8.758, 3.223, 9.634], [2.505, 4.686, 11.68], [0.268, 4.088, 5.543], [0.856, 7.983, 5.644], [8.455, 5.176, 23.327], [6.452, 9.965, 18.564], [1.911, 3.423, 22.951], [9.128, 2.228, 15.343], [8.453, 1.677, 23.323], [0.44, 10.424, 21.566], [9.826, 8.674, 21.852], [4.26, 1.684, 19.766], [3.792, 10.666, 17.763], [0.438, 3.426, 21.564], [5.143, 7.098, 15.245], [9.577, 0.43, 13.701], [4.302, 3.418, 17.692], [3.162, 10.431, 21.368], [1.84, 8.464, 19.1], [1.912, 10.424, 22.953], [1.912, 6.923, 22.947], [7.162, 6.924, 22.955], [1.763, 1.928, 19.026], [3.076, 3.372, 19.256], [4.578, 8.676, 21.85], [2.502, 10.505, 19.244], [3.206, 8.676, 23.319], [8.333, 10.576, 19.276], [8.444, 6.807, 19.276], [8.495, 0.966, 17.499], [7.159, 3.424, 22.952], [3.672, 2.394, 14.927], [8.188, 3.302, 19.219], [0.333, 5.112, 17.849], [0.763, 1.675, 23.379], [4.364, 5.16, 19.742], [3.206, 5.174, 23.318], [9.826, 1.674, 21.852], [8.301, 0.316, 15.576], [6.015, 8.678, 23.38], [5.688, 3.423, 21.562], [4.395, 8.55, 19.631], [9.222, 8.703, 19.6], [6.298, 6.563, 13.739], [5.627, 1.446, 18.196], [3.164, 6.926, 21.364], [5.905, 1.125, 16.174], [5.69, 6.926, 21.565], [4.573, 1.674, 21.852], [0.765, 5.177, 23.377], [7.102, 9.949, 14.321], [8.414, 10.425, 21.368], [7.161, 10.424, 22.952], [9.824, 5.175, 21.852], [8.456, 8.674, 23.325], [5.673, 5.15, 18.127], [0.765, 8.672, 23.378], [2.968, 6.836, 19.166], [0.394, 8.604, 17.37], [7.009, 1.652, 19.67], [9.729, 5.224, 19.721], [1.851, 5.051, 19.176], [6.699, 3.282, 17.733], [8.412, 6.924, 21.369], [0.44, 6.924, 21.558], [6.014, 5.174, 23.376], [9.574, 1.695, 19.74], [1.388, 3.7, 16.592], [4.577, 5.174, 21.848], [6.012, 1.674, 23.378], [3.159, 3.42, 21.364], [3.205, 1.676, 23.327], [1.694, 6.624, 17.15], [8.41, 3.428, 21.368], [5.807, 5.383, 16.121], [5.692, 10.425, 21.559], [6.916, 8.771, 12.121], [7.214, 5.104, 19.437], [10.633, 1.78, 17.442], [9.511, 3.648, 17.751], [3.744, 10.476, 15.616], [9.486, 9.386, 16.238], [1.939, 8.708, 15.87], [4.324, 6.813, 17.721], [7.32, 5.192, 13.382], [1.987, 2.651, 15.268], [6.728, 7.244, 18.301], [2.379, 7.295, 11.512], [5.465, 8.498, 18.176], [0.65, 6.544, 14.837], [9.881, 2.172, 13.758], [6.726, 2.364, 11.102], [5.599, 3.221, 15.549], [6.707, 3.666, 13.835], [5.207, 8.784, 16.445], [0.644, 10.339, 18.28], [1.641, 1.05, 15.904], [9.81, 9.574, 12.098]]}, "notes_on_the_results": {"known_limit": "Where our DFT code holds a lanthanide's 4f shell in the core, it uses pslibrary's PAW files with an added f projector. That projector was set by agreement with VASP, so a repeat in VASP isn't wholly independent. "}, "run_times": ["melt and quench of 2 cells with the learned potential PET-MAD, 64 runs (166 atoms): 2,345 to 5,804 s each on 4 vCPUs (AMD EPYC, Intel Xeon).", "r²SCAN relaxation in our DFT code, 127 runs (166 atoms): 104 to 1,293 s each on 16 vCPUs (AMD EPYC, Intel Xeon).", "HSE06 single point in our DFT code, 4 runs (166 atoms): 643 to 992 s each on 16 vCPUs (AMD EPYC)."]}